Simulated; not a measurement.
{"step": "AlClI2* → AlI2* + Cl*", "face": "γ-TiAl(110)", "about": "Part of a network of reactions for the thermal atomic layer deposition of TiAl on itself. The slab was cut from the crystal at rev-vdW-DF2's lattice (a = 2.808, c = 4.064 Å), and is 8.4 Å thick, with its lowest 57% of atoms held and Al outermost. Its indices are those of the usual four-atom cell, whose a is √2 times that one. In rev-vdW-DF2 it had the lowest surface energy, by only 1 to 3%, of 8 endings of 5 low-index faces that aren't polar, each in its smallest cell, at chemical potentials midway between those of the film's equilibria with its two neighbouring solids. In rev-vdW-DF2's tests of this slab with Cl, CO and an adatom, a finer k-mesh than the energies' moved an energy of adsorption by up to 0.02 eV (1.3%), a wider cell (where the site was the same) by 0.02 eV (1.4%), and more held layers by 0.09 eV (6.0%), where the percentages are of those energies' mean size. The film is taken to be this form of the crystal, though it may grow in another, or be amorphous. The clean slab has no moment in rev-vdW-DF2, but r²SCAN+rVV10 has a magnetic state that is 5 meV an atom lower, which isn't used.", "method": "Plane-wave PAW DFT in our DFT code. rev-vdW-DF2 made the structures and vibrations, from starts that learned potentials proposed, and r²SCAN+rVV10, optB88-vdW and RPBE are single points on those structures. optB88-vdW is close kin to rev-vdW-DF2, so their agreement shows little, and RPBE has no dispersion, so it binds large fragments too weakly. A star marks what is adsorbed. Each fragment is alone in its cell on a clean face, where a film that grows is crowded and rough. Energies are electronic, with no zero-point energy unless they say so. The slab is Al48Ti36, with its lowest 48 atoms held, in a cell of 1.37 nm² by 25 Å, with a dipole correction. Its k-mesh is 2×2 shifted for structures and 3×3 for energies, which are extrapolated from a Gaussian smearing of 0.2 eV. Each energy had a search for lower electronic states. rev-vdW-DF2's also tested for a magnet, and the other methods have spin only where it found one. Wavenumbers are with the slab held still, so by the reduced mass the stretch of a bond to one of its atoms is too low, by up to about half where that atom is much the lighter. Reactants and products are each at their lowest found, and apart, from runs that aren't among those timed here. Free molecules and solids were relaxed in rev-vdW-DF2 too, in cells and meshes of their own, and each method has one cutoff for them and the slab. Atoms count as bonded within 1.22 times the sum of their covalent radii plus 0.1 Å, and hollows of different stacking aren't told apart.", "search": "The learned potential PET-MAD began 18 scans and 40 guesses with the bonds half made, and refined the lowest, which it also tried at 24 other places. Another learned potential climbed from 32 copies of the lowest tops. DFT tried 1 of the lowest paths, and a lower one may exist. Moves between sites and conformers are taken to be faster than the step. One calculator jumped between all these structures, which is the likely cause of any warning on its trajectory's energy.", "known_errors": ["Against 15 barriers of small molecules on Ru, Rh, Ir and NiAl, derived from measurements (three are those of functionals that match molecular beams, one of them RPBE), the mean absolute error was 0.41 eV (46% of the mean size) in rev-vdW-DF2, 0.50 (55%) in r²SCAN+rVV10, 0.35 (39%) in optB88-vdW and 0.16 (18%) in RPBE. On average rev-vdW-DF2 put the 7 from the gas 0.56 eV (77%) too low, the 5 splittings on the surface 0.29 eV (31%) too low and the 3 recombinations 0.28 eV (22%) too high. In rev-vdW-DF2, 29 differences between them of over 0.2 eV (0.87 on average) were 58% off, and 86% had the right sign. So rev-vdW-DF2 missed our pass mark (0.2 eV and 25%, with differences under 50% off and 85% right in sign). RPBE met it. Trends between faces are barely tested. No measured case had a halogen, a precursor or a large ligand, or was on Mo or a silicide.", "In all 26 whole reactions that were checked against tabulated enthalpies (of metal halides, carbonyls and RuO₄), all four methods put the way from the gaseous precursor to the film too far uphill, by a mean 1.6 to 1.9 eV a molecule (47% to 57% of the mean size). Their spread doesn't show this error, and how it's shared among the steps is unknown.", "A random 162 steps were searched again on PET-MAD alone, about three times as hard and from another seed. In rev-vdW-DF2 its top was over 0.1 eV lower (about 14% of a typical barrier) in 24, and that much higher in 11. Only 10 of the lower ones were converged saddles that lead to the products, and those were at most 0.5 eV lower.", "As a test of the program alone, VASP made r²SCAN+rVV10 single points on the same structures for 1099 steps of smaller fragments without spin. Its barriers differed from our DFT code's by a mean 0.004 eV (0.6% of their mean size), and by at most 0.03."], "outcome": "The top is a saddle that was converged on DFT's forces, with a negative curvature along its mode. DFT relaxations from its two sides gave the structures before and after it. Those could stop at 0.05 eV/Å, so either may be a shelf and no true minimum.", "top_above_the_reactants_eV": {"rev-vdW-DF2": 0.16, "r²SCAN+rVV10": 0.2, "optB88-vdW": 0.15, "RPBE": 0.15, "range": "0.05 eV, 30% of their mean size (0.05 eV without RPBE)"}, "top_above_the_free_molecule_eV": {"rev-vdW-DF2": -2.07, "r²SCAN+rVV10": -2.15, "optB88-vdW": -2.06, "RPBE": -1.15, "range": "1.00 eV, 54% of their mean size (0.09 eV without RPBE)", "signs": "agree"}, "reaction_energy_eV": {"rev-vdW-DF2": 0.09, "r²SCAN+rVV10": 0.12, "optB88-vdW": 0.1, "RPBE": 0.03, "range": "0.09 eV, of values near zero (0.03 eV without RPBE)", "signs": "too near zero to tell"}, "rates": {"about": "By transition-state theory, at kT/h over the highest in free energy of the top and the two sides, with no tunnelling, diffusion or count of equivalent paths. Where two fragments meet, a constant is per site, and is to be multiplied by both coverages. The adsorbate's atoms vibrate harmonically on a rigid slab, with imaginary modes and those under 50 cm⁻¹ raised to that, which understates the entropy of what is loosely bound.", "°C": [200, 300, 400], "forward": {"rev-vdW-DF2_zero_point_change_to_the_top_eV": -0.01, "rev-vdW-DF2_prefactor_over_the_top_at_300_°C_per_s": "4.5e+12", "log10_rate_constant_per_s": {"rev-vdW-DF2": [11.0, 11.3, 11.5], "r²SCAN+rVV10": [10.6, 11.0, 11.2], "optB88-vdW": [11.1, 11.4, 11.6], "RPBE": [11.1, 11.4, 11.6], "range": [0.5, 0.4, 0.4], "range_without_RPBE": [0.5, 0.4, 0.4]}}, "backward": {"rev-vdW-DF2_zero_point_change_to_the_top_eV": 0.0, "rev-vdW-DF2_prefactor_over_the_top_at_300_°C_per_s": "2.2e+12", "log10_rate_constant_per_s": {"rev-vdW-DF2": [11.7, 11.8, 11.9], "r²SCAN+rVV10": [11.5, 11.7, 11.8], "optB88-vdW": [11.8, 11.9, 11.9], "RPBE": [11.0, 11.3, 11.4], "range": [0.8, 0.6, 0.5], "range_without_RPBE": [0.3, 0.2, 0.1]}}, "from_the_gas": {"about": "Of an ideal gas that is trapped at every collision, and then either leaves or takes this step, on 15 sites a nm².", "collisions_per_site_and_s_at_10_Pa": [4500.0, 4100.0, 3800.0], "log10_chance_per_collision": {"rev-vdW-DF2": [0.0, 0.0, 0.0], "r²SCAN+rVV10": [0.0, 0.0, 0.0], "optB88-vdW": [0.0, 0.0, 0.0], "RPBE": [0.0, 0.0, 0.0], "range": [0.0, 0.0, 0.0], "range_without_RPBE": [0.0, 0.0, 0.0]}}}, "in_rev-vdW-DF2": {"apart": {"AlClI2*": "Al to 4 Al and 1 Ti; Cl to 1 Al; I to 1 Al (×2)", "AlI2*": "Al to 4 Al and 1 Ti; I to 1 Al (×2)", "Cl*": "Cl to 2 Al"}, "along_the_path": {"before": {"eV_against_the_top_on_the_structures_mesh": -0.15, "parting_Al1–Cl2_Å": 2.4, "bonded": "Al to 4 Al and 1 Ti; Cl to 1 Al; I to 1 Al (×2)"}, "top": {"eV_against_the_top_on_the_structures_mesh": 0.0, "parting_Al1–Cl2_Å": 3.19, "bonded": "Al to 4 Al and 1 Ti; Cl to 1 Al; I to 1 Al (×2)"}, "after": {"eV_against_the_top_on_the_structures_mesh": -0.09, "parting_Al1–Cl2_Å": 3.69, "bonded": "Al to 4 Al and 1 Ti; Cl to 2 Al; I to 1 Al (×2)"}}, "at_the_top": {"bonds_to_the_slab_Å": {"Al1–Ti(s)": [2.59], "Al1–Al(s)": [2.84, 2.85, 2.87, 2.88], "Cl2–Al(s)": [2.27], "I3–Al(s)": [2.93], "I4–Al(s)": [2.94]}, "own_bonds_Å": {"Al1–I3": 2.66, "Al1–I4": 2.67}, "bader_charge_e": -1.5, "bader_charges_e": {"Al1": 0.72, "Cl2": -0.83, "I3": -0.7, "I4": -0.69}, "work_function_eV": {"clean": 4.29, "with_it": 4.73}, "d_band_centre_of_the_bonded_atoms_when_clean_eV": 1.13, "largest_move_of_a_slab_atom_Å": 0.17, "wavenumbers_cm-1": "53i 24 34 39 63 67 75 97 142 247 288 308", "structure_Å": "Al1 0.00 0.00 1.34; Cl2 -2.03 -2.30 2.23; I3 1.79 -1.10 2.98; I4 -1.52 1.48 2.96; Ti(s) -0.03 -0.06 -1.24; Al(s) -2.15 1.37 0.09; Al(s) 2.11 1.34 -0.02; Al(s) 2.13 -1.48 0.09; Al(s) -2.15 -1.46 0.13"}}, "notes": ["No barrier was sought between the gas and its adsorbed state."], "run_times": ["a search for a fragment's poses with the learned potential PET-MAD (88 atoms): 208 s on 16 vCPUs (AMD EPYC).", "a search for a step's saddles with the learned potential PET-MAD (88 atoms): 486 s on 16 vCPUs (AMD EPYC).", "rev-vdW-DF2 search for a saddle and its ends in our DFT code, with the learned potential PET-MAD choosing the steps (88 atoms): 213 s on 16 vCPUs (AMD EPYC).", "rev-vdW-DF2 relaxation of a slab in our DFT code (84 atoms): 24 s on 16 vCPUs (AMD EPYC).", "rev-vdW-DF2 single point on a slab in our DFT code, with a search for lower electronic states, 3 runs (84 to 88 atoms): 22 to 260 s each on 16 vCPUs (AMD EPYC).", "r²SCAN+rVV10 single point on a slab in our DFT code, with a search for lower electronic states, 2 runs (84 to 88 atoms): 85 to 108 s each on 16 vCPUs (AMD EPYC).", "optB88-vdW single point on a slab in our DFT code, with a search for lower electronic states, 2 runs (84 to 88 atoms): 35 to 45 s each on 16 vCPUs (AMD EPYC).", "RPBE single point on a slab in our DFT code, with a search for lower electronic states, 2 runs (84 to 88 atoms): 26 to 34 s each on 16 vCPUs (AMD EPYC).", "searches for saddles and their ends with a learned potential, and not DFT (88 atoms): 17 s on one shared H100.", "rev-vdW-DF2 force constants of an adsorbate by finite differences in our DFT code (88 atoms): 259 s on 16 vCPUs (AMD EPYC)."]}